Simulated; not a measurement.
{"formula": "Y(CO3)F", "space_group": "P-62m", "property": "refractive index and optical absorption", "method": {"name": "r²SCAN by independent particles, moved to HSE06's gap, without excitons, local fields, phonons or spin–orbit coupling", "program": "dft", "known_error": "In our tests on 54 crystals with direct gaps over 1.2 eV, it missed the refractive index measured below the gap by 3% on average, while Abbe numbers were about a quarter too high, and absorption near the edge was often only half the measured."}, "notes": ["The onsets share the error of HSE06's gap. In our tests on 19 crystals other than halides to which it gave over 6 eV, HSE06 missed the measured gap, mostly an edge of absorption, by 0.65 eV on average, and was usually too narrow.", "The remaining notes are on the crystal's structure and ground state.", "The gap in r²SCAN is typically 20 to 30% too narrow, by our tests."], "caution": "The crystal's structure or ground state is in some doubt; see the notes after the results.", "structure": {"cell": {"a": 6.873, "c": 4.757}, "sites": [["Y", "3f", 0.3229, 0, 0], ["C", "3g", 0.6036, 0, 0.5], ["O", "3g", 0.4162, 0, 0.5], ["O", "6i", 0.6916, 0, 0.2641], ["F", "1a", 0, 0, 0], ["F", "2c", "1/3", "2/3", 0]], "relaxed_in": "r²SCAN", "starting_structure": "a guess, made by putting other elements into another crystal's structure, and relaxing or resizing it with learned potentials"}, "values": {"refractive_index_at_long_wavelengths": 1.73, "electronic_permittivity": 2.98, "refractive_index_at_589_nm": 1.74, "refractive_index_at_589_nm_by_polarisation": {"across c": 1.71, "along c": 1.8}, "birefringence_at_long_wavelengths": 0.083, "birefringence_at_589_nm": 0.088, "abbe_number": 63, "onset_of_direct_absorption_at_1_per_μm_eV": 7.12, "onset_above_band_gap_eV": 0.5, "onset_of_direct_absorption_at_10_per_μm_eV": 7.88, "direct_absorption_at_589_nm_per_μm": 0, "efficiency_of_an_ideal_solar_cell_0.5_μm_thick_by_direct_absorption_percent": 0.0}, "ground_state": {"method": "r²SCAN", "program": "dft", "energy_above_hull_meV_per_atom": 44, "magnetic_order": "none"}, "notes_on_the_results": {"notes": ["Every transition is moved up by 1.31 eV, which makes the least direct gap 6.95 eV, as in HSE06. The band gap in HSE06 is 6.62 eV, and without phonons nothing is absorbed between the two.", "The transition across r²SCAN's least direct gap, at M, is forbidden or nearly so: its Kane energy 2|p|²/m is under 0.01 eV. The first transition at that point whose mean Kane energy is 1 eV or more lies 1.32 eV higher.", "Some polarisation reaches 1 per μm at 7.09 eV, and at 7.22 eV all of them do, a spread of 0.13 eV. By axis, it is first reached at 7.22 eV across c and 7.09 eV along c.", "Up to 14 eV, the mean ε₂, smoothed, has 5 peaks, of which the lowest in energy and the most prominent are 0.34 at 7.4 eV, 7.5 at 8.9 eV, 3.5 at 10.2 eV and 2.3 at 12.5 eV.", "The remaining notes are on the crystal's structure and ground state.", "The crystal lies 44 meV per atom above another structure of this formula, one from our own calculations in space group P-62c."]}, "run_times": {"this_property": ["HSE06 single point with band energies (18 atoms, 36 k-points, bands at 2 k-points): 17 s on 16 vCPUs (AMD EPYC).", "r²SCAN single point with independent-particle optics, 2 runs (18 atoms, 96 k-points): 16 s (1 k-point for the optics, 49 empty bands) and 6.4 min (65 empty bands) on 4 vCPUs (AMD EPYC).", "Together these used 31 vCPU-minutes."]}}